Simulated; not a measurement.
{"formula": "Sc4Co2RhGa", "space_group": "R-3m", "property": "magnetocrystalline anisotropy and orbital moments", "method": {"name": "r²SCAN with spin–orbit coupling, in the projected form, by second variation, summed by tetrahedra", "program": "dft", "known_error": "On 20 ferromagnetic metals in our tests, given their measured structures and orders, it had the measured easy direction for 16 and the anisotropy constant within a factor of two for 10, but another order can reverse its sign. r²SCAN has no unique form for spins that can tilt. On 60 random magnets with small cells, in the DFT code but with smearing, older PAW data and coarser k-meshes, the spin–orbit part in its multicollinear form, which we trust less, differed from the projected form's by a median of 21%, and had the other sign for 6. In the projected form, second variation came within 10% of self-consistent runs for 56 of the 58 of those that had both."}, "notes": ["In the calculated order, spins are opposed in all of the Co–Co pairs at 4.50 Å and in none at 4.56 Å. The real crystal's pattern can be another.", "The anisotropy is for 0 K, and includes the dipolar energy. We haven't tested the orbital moments against measurements.", "An element's sites are numbered as they come in the structure.", "The remaining notes are on the crystal's structure and ground state.", "r²SCAN puts the magnetic metals Cr, Fe and Co too low in energy beside many of their compounds, so one that has been made can seem unstable, most of all where that element is among its competing phases.", "r²SCAN can give a metal moments that are too large, or that the real one lacks, and can choose the wrong order."], "values": {"anisotropy_constant_MJ_per_m3": 0.18, "anisotropy_energy_meV_per_magnetic_atom": 0.077, "easy_axis": "c", "direction_is_clear_of_the_k_point_error": true, "orbital_moments_μB": {"spins along c": {"Sc1": -0.002, "Sc2": -0.011, "Co": 0.054, "Rh": 0.02}, "spins along a": {"Sc1": -0.003, "Sc2": -0.005, "Co": 0.053, "Rh": 0.022}}}, "structure": {"cell": {"a": 4.562, "c": 22.425}, "sites": [["Sc", "6c", 0, 0, 0.1215], ["Sc", "6c", 0, 0, 0.3725], ["Co", "6c", 0, 0, 0.2481], ["Rh", "3a", 0, 0, 0], ["Ga", "3b", 0, 0, 0.5]], "relaxed_in": "r²SCAN", "starting_structure": "a calculated one from the Alexandria database"}, "ground_state": {"method": "r²SCAN", "program": "dft", "energy_above_hull_meV_per_atom": 17, "magnetic_order": "antiferromagnetic"}, "notes_on_the_results": {"notes": ["Spin–orbit coupling is added to the collinear state by second variation. In r²SCAN the spin moments within atomic spheres are Sc1 ±0.12, Sc2 ±0.19, Co ±1.54, Rh ±0.29 μB.", "The easy axis is c. Spins at right angles to it, along a, cost 0.077 meV per magnetic atom more, so K = 0.184 MJ/m³, to within about 0.023 from the k-points and how they are summed.", "In meV per magnetic atom, the energy along a less that along c is made of +0.072 from spin–orbit coupling in second variation with smearing, +0.007 from removing the smearing and −0.002 from the dipolar fields between the atoms (without a sample's shape). Half the change in each element's spin–orbit energy is Sc −0.011, Co +0.029, Rh +0.066, Ga −0.012. That splits what two elements cause together equally between them, and would add up to the first part if second order were exact.", "Orbital moments are means over a site's atoms, projected on orthogonalised (Löwdin) atomic orbitals, in second variation, and positive where parallel to the atom's spin.", "The dipolar part is summed over the spin density of the run without spin–orbit coupling. It leaves out each atom's field on itself, taking an atom to be all the points that lie nearest to it.", "In its projected form, r²SCAN sees the spin density only along the direction that is being tested, so a tilt of the spins away from that direction has no exchange field.", "The finest k-mesh has 1,024 points. The directions' energies are summed on it by tetrahedra, which have no smearing but converge more slowly with the k-mesh. The density, the spin and orbital moments and the elements' shares have a Gaussian smearing of 0.1 eV. The PAW data and the cutoff, of 561 eV, are the defaults of the DFT code."]}, "run_times": {"this_property": ["r²SCAN single point (16 atoms, 128 k-points, spin-polarised): 71 s on 4 vCPUs (Intel Xeon).", "NumPy and SciPy, dipolar sum over the spin density: 20 s on 4 vCPUs (Intel Xeon).", "r²SCAN single point with force-theorem magnetic anisotropy, continued from the converged state, 2 runs (16 atoms, 128 k-points, spin-polarised): 3.0 min and 8.2 min (1,024-point k-mesh for the non-self-consistent bands) on 4 vCPUs (Intel Xeon).", "Together these used 51 vCPU-minutes."]}}